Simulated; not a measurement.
{"formula": "Cu3O2(AsF6)", "space_group": "C2/m", "property": "dielectric response", "method": {"name": "PBEsol+U (U = 7 eV on Cu) perturbation theory, at 0 K", "program": "dft", "known_error": "In our tests of PBEsol on magnetic insulators, nearly all with a U, the electronic permittivity was typically 17% above the measured one (17 crystals, whose mean errors ran from 5 to 40%), and the static one typically 15% off, mostly too high, and at worst by about 43% (19, many measured at room temperature), but no tested crystal was made of layers or chains."}, "notes": ["HSE06, or a U, can also open a gap in a crystal that is really a metal, and an insulator's response then doesn't apply to it.", "The remaining notes are on the crystal's structure and ground state.", "r²SCAN binds monovalent Cu in oxides too weakly against divalent Cu and the metal, by about 0.1 eV for each Cu atom in our test against measurement. So it makes Cu₂O unstable against CuO and Cu, though the real one is stable.", "Without a U, r²SCAN+rVV10 can turn an insulating oxide or halide with moments into a metal.", "r²SCAN+rVV10 can give a metal moments that are too large, or that the real one lacks, and can choose the wrong order."], "caution": "The crystal's structure or ground state is in some doubt; see the notes after the results.", "values": {"static_permittivity": null, "electronic_permittivity": null, "ionic_permittivity": null, "refractive_index": null, "principal_refractive_indices": null, "birefringence": null, "reflectance_below_the_gap": null, "electronic_polarisability_Å3_per_formula_unit": null, "static_permittivity_tensor": null, "electronic_permittivity_tensor": null, "born_charges_e": null, "infrared_active_frequencies_cm-1": null, "permittivity_that_each_adds": null, "other_optical_frequencies_cm-1": null, "highest_polar_longitudinal_frequency_cm-1": null}, "structure": {"cell": {"a": 10.561, "b": 6.107, "c": 5.088, "beta": 91.48}, "sites": [["Cu", "2a", 0, 0, 0], ["Cu", "4e", 0.25, 0.25, 0], ["As", "2d", 0, 0.5, 0.5], ["O", "4i", 0.1642, 0, 0.9465], ["F", "4i", 0.4138, 0, 0.1999], ["F", "8j", 0.1001, 0.2985, 0.3813]], "relaxed_in": "r²SCAN+rVV10", "starting_structure": "a calculated one from the Alexandria database"}, "ground_state": {"method": "r²SCAN+rVV10", "program": "dft", "energy_above_hull_meV_per_atom": 166, "magnetic_order": "ferromagnetic", "kind_of_order_is_decided_in_this_method": false}, "notes_on_the_results": {"notes": ["No permittivity is given. In r²SCAN+rVV10 the gap is under 0.3 eV, so the crystal was relaxed again in PBEsol+U, with a U of 7 eV on Cu. These results are for that crystal, and the structure that is given is the one from which it began. The new cell is 3.7% larger. In PBEsol+U the crystal has no gap, so it screens a steady field completely.", "The crystal has no gap in r²SCAN+rVV10, and a separate run found one of 0.43 eV in HSE06.", "The remaining notes are on the crystal's structure and ground state.", "The magnetic order is undecided, since the lowest states are too close to rank with confidence."]}, "run_times": {"this_property": ["PBEsol+U single point, 4 runs (12 atoms, spin-polarised): from 13 s (30 k-points, light settings) to 23 s (50 k-points) on 4 vCPUs (Intel Xeon), summing to 64 s.", "PBEsol+U search for the lowest filling of the orbitals, 2 runs (12 atoms, 18 k-points, spin-polarised, light settings): 6 to 65 s each on 4 vCPUs (Intel Xeon).", "PBEsol+U relaxation, 2 runs (12 atoms, spin-polarised): 25 s (512 k-points, 2 steps) and 26 s (240 k-points, 9 steps) on 16 vCPUs (Intel Xeon).", "PBEsol+U single point with band energies, 3 runs (12 atoms, 512 k-points, spin-polarised): from 17 s (bands at 5 k-points) to 89 s (bands at 350 k-points) on 16 vCPUs (Intel Xeon), summing to 2.1 min.", "Together these used 56 vCPU-minutes."]}}